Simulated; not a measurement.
{"formula": "ZnMnSnS4", "space_group": "Imma", "property": "band gap", "method": {"name": "HSE06, without phonons or spin–orbit coupling", "program": "dft", "known_error": "In our tests on eight chalcogenides of divalent manganese, HSE06 missed the measured gap by 0.3 eV on average, and was about 1 eV too narrow in the one oxide."}, "notes": ["Whether the gap is direct is judged in the zone of the magnetic cell, which is twice as large as the crystal's primitive cell and folds its bands.", "HSE06 can hold up moments and open a false gap in a compound that is really a metal, as many with one d electron or a mixed valence are.", "HSE06 with spin–orbit coupling isn't set up here for magnets.", "Spin–orbit coupling, which is left out, may change this gap.", "The remaining notes are on the crystal's structure and ground state.", "r²SCAN can give a metal moments that are too large, or that the real one lacks, and can choose the wrong order."], "caution": "The crystal's structure or ground state is in some doubt; see the notes after the results.", "values": {"band_gap_eV": 0.69, "gap_type": "indirect, but nearly direct", "least_direct_gap_eV": 0.71, "band_gap_with_spin_orbit_eV": null}, "structure": {"cell": {"a": 7.331, "b": 7.509, "c": 10.415}, "sites": [["Zn", "4e", 0, 0.25, 0.6458], ["Mn", "4c", 0.25, 0.25, 0.25], ["Sn", "4a", 0, 0, 0], ["S", "8h", 0, 0.0158, 0.2421], ["S", "8i", 0.2454, 0.25, 0.0031]], "relaxed_in": "r²SCAN", "starting_structure": "a calculated one from the Alexandria database"}, "ground_state": {"method": "r²SCAN", "program": "dft", "energy_above_hull_meV_per_atom": 41, "band_gap_eV": 0.0, "band_gap_with_spin_orbit_eV": 0.0, "magnetic_order": "antiferromagnetic"}, "notes_on_the_results": {"notes": ["The structure was relaxed as a metal's, since r²SCAN leaves it no gap.", "The remaining notes are on the crystal's structure and ground state.", "The ground state's bands, in r²SCAN, touch or overlap only slightly, and that functional can close a real gap."]}, "run_times": {"this_property": ["HSE06 single point with band energies, 3 runs (28 atoms, 36 k-points, spin-polarised): from 93 s (bands at 5 k-points) to 1.7 min (bands at 9 k-points) on 32 vCPUs (AMD EPYC), summing to 4.8 min.", "PBEsol+U single point, 2 runs (28 atoms, 4 k-points, spin-polarised): 10 s each on 4 vCPUs (AMD EPYC).", "PBEsol+U search for the lowest filling of the orbitals (28 atoms, 4 k-points, spin-polarised, light settings): 34 s on 4 vCPUs (AMD EPYC).", "Together these used 2.6 vCPU-hours."]}}